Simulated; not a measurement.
{"property": "binding energies and charge levels of a defect pair", "host": "In₀.₅Ga₀.₅As, with In and Ga in alternate (001) planes (the real alloy is mostly random)", "formula": "InGaAs2", "space_group": "P-4m2", "defect": "Si on a site of In next to a vacancy of Ga", "symbol": "Si_In–v_Ga", "method": "The defects' values and the gaps are calculated by DFT, and not measured. The main ones are the hybrid HSE06's, with r²SCAN's beside them where those were obtained. The program is the DFT code, a plane-wave PAW code, at 420 eV, with one mean-value k-point in each supercell. In every functional the cell is held at r²SCAN's lattice, and the host's sites and the distances between them are r²SCAN's. At each charge r²SCAN relaxed many starts in the small cell (sites, bonds made or broken, spins and random moves), and the best of those in the main cell. HSE06 then relaxed the best few at the charges that might be stable, with further starts where a carrier might settle on one atom. In the main cell the lowest states' energies add r²SCAN's change from that k-point to a 2×2×2 mesh. Charged cells have Kumagai and Oba's correction (Phys. Rev. B 89, 195205), by our own code, with the static permittivity. Band edges are the perfect crystal's in the same functional, a hybrid's from a coarse mesh plus r²SCAN's change to a fine one, and they aren't shifted to the measured gap. As a check of the size, r²SCAN's lowest structures were relaxed again in the large cell. There is no spin–orbit coupling, dispersion term or vibrational energy. Each run's spin is collinear and fixed. Open shells with no net spin were tried only on dangling bonds in a covalent crystal, or where some moments had turned over by themselves. Holes on separate anions were mostly tried only with parallel spins, so their net spin is undecided.", "known_error": "Against 60 measured levels of pairs, most of them in Si and none a deep one in an oxide, this method's HSE06 missed by 0.09 eV on average and by at most 0.42, so close levels or spins may be in the wrong order, and 14 of the 60 came out metastable or at or beyond a band's edge. Against 18 measured binding energies HSE06 missed by 0.21 eV on average and by at most 0.74, nearly always binding too strongly. Other functionals' values weren't checked against measurements. Levels in wide-gap oxides and nitrides are probably less sure, since they move with the share of exact exchange. The large cell moved about 95% of r²SCAN's levels and bindings by 0.09 eV or less, though it tends to move a layered host's further. Searching 61 defects again, with three times the random moves, found a lower state in HSE06 for 5 of them, by 0.2 to 0.5 eV, and at 7 of 183 stable charges.", "definitions": "The two parts are nearest neighbours of their kinds of site, and an interstitial lies beside its partner or on an atom beside it. A binding energy is the separate parts' energy less the pair's, so it's positive where they attract. At a fixed charge the parts share it in the cheapest way that their counted states allow, which may leave a hole (h⁺) or an electron (e⁻) to the crystal. At a given Fermi level each has its own stable charge, and electrons come and go at that level. A neutral defect is the lowest of its neutral state and its charged ones with their carriers given to the crystal, at the band's edge or self-trapped. Each charge has the lowest sites, shape and spin that were found for it, so a level may join states on unlike sites. Levels are thermodynamic. Stable charges, structures and unlabelled values are HSE06's. A level at or just beyond an edge is of a localised state, and may lie inside the real gap, above all where HSE06's is too narrow. Another functional's values are for the same charges, from its own valence band, and may lie outside its own gap. They're left out where no such state was obtained in it, or its lowest isn't counted. A state isn't counted if a carrier has over 30% of its weight spread on the far half of the atoms, so shallow, hydrogen-like levels are missing, and such a donor or acceptor shows as charged across the gap. Nor is one in which the host breaks down at an extreme charge, by joining its anions with more holes than the parts bring or by further atoms leaving their sites, though most that have a milder charge's shape do count, as do most pairs with v_O at +2. Such states weren't searched in full. A state's energy is its cell's less the perfect cell's, with its electrons exchanged at the valence band's top and no reservoir for its atoms. Its nearest atoms are in Å from its middle. An atom's moment is the spin in its share of the cell, which can be a neighbour's dangling bond's. A small v is a vacancy.", "notes_with_values_in_HSE06_unless_they_name_another_method": ["Some of these results are doubtful; see the notes after them."], "band_gap_eV": {"HSE06": 0.63, "r2SCAN": 0.29}, "binding_energies": {"at_fixed_charge": [{"reaction": "Si_In(+1) + v_Ga(-1) → Si_In–v_Ga(0)", "binding_eV": {"HSE06": 0.41}}, {"reaction": "Si_In(+1) + v_Ga(-2) → Si_In–v_Ga(-1)", "binding_eV": {"HSE06": 0.65, "r2SCAN": 0.65, "r2SCAN_in_the_large_cell": 0.58}}, {"reaction": "Si_In(+1) + v_Ga(-3) → Si_In–v_Ga(-2)", "binding_eV": {"HSE06": 0.84, "r2SCAN": 0.82, "r2SCAN_in_the_large_cell": 0.79}}], "by_fermi_level_in_HSE06": [{"fermi_level": "the valence band's top", "reaction": "Si_In(+1) + v_Ga(-1) → Si_In–v_Ga(0)", "doubt": "Undecided, since in HSE06 it would move by -0.6 eV with the rearranged states that aren't counted.", "binding_eV": {"HSE06": 0.41}}, {"fermi_level": "mid-gap", "reaction": "Si_In(+1) + v_Ga(-1) + e⁻ → Si_In–v_Ga(-1)", "binding_eV": {"HSE06": 0.64}}, {"fermi_level": "the conduction band's bottom", "reaction": "Si_In(+1) + v_Ga(-3) → Si_In–v_Ga(-2)", "binding_eV": {"HSE06": 0.84}}], "between_neutral_defects_in_HSE06": {"binding_eV": {"HSE06": 1.04}, "with_their_carriers_in_the_crystal": ["Si_In(+1)", "v_Ga(-1)"]}}, "stable_charges_in_HSE06": [0, -1, -2], "charge_transition_levels": [{"transition": "(0/-1)", "above_valence_band_eV": {"HSE06": 0.09}, "below_conduction_band_in_HSE06_eV": 0.54}, {"transition": "(-1/-2)", "above_valence_band_eV": {"HSE06": 0.37, "r2SCAN": 0.24, "r2SCAN_in_the_large_cell": 0.2}, "below_conduction_band_in_HSE06_eV": 0.26}], "parts_alone": {"Si_In": {"stable_charges_in_HSE06": [1], "charge_transition_levels": []}, "v_Ga": {"stable_charges_in_HSE06": [-1, -2, -3], "charge_transition_levels": [{"transition": "(-1/-2)", "above_valence_band_eV": {"HSE06": 0.33, "r2SCAN": 0.25, "r2SCAN_in_the_large_cell": 0.21}, "below_conduction_band_in_HSE06_eV": 0.3}, {"transition": "(-2/-3)", "above_valence_band_eV": {"HSE06": 0.55, "r2SCAN": 0.41, "r2SCAN_in_the_large_cell": 0.41}, "below_conduction_band_in_HSE06_eV": 0.08}]}}, "states": [{"method": "HSE06", "charge": 0, "stable_for_fermi_levels_eV": [0.0, 0.09], "net_spin_μB": 0, "structure": "One Si lies on a 4-fold site of In, with 4 As at 2.36 to 2.43 Å. A 4-fold site of Ga is empty, 4.20 Å from the Si.", "energy_eV": {"HSE06": 8752.918}, "of_which_Kumagai_Oba_correction_eV": 0, "nearest_atoms": ["Si -1.08 1.02 -1.48", "As 1.11 0.80 2.62", "As 1.16 -2.90 2.59", "As 3.03 -1.10 0.33", "As -0.89 -0.78 0.03", "As -2.96 1.08 -2.98", "As -1.00 2.96 -0.03", "As 0.89 1.05 -2.90"]}, {"method": "HSE06, with r²SCAN's change to the finer mesh in its energy", "charge": -1, "stable_for_fermi_levels_eV": [0.09, 0.37], "net_spin_μB": 1, "structure": "One Si lies on a 4-fold site of In, with 4 As at 2.36 to 2.43 Å. A 4-fold site of Ga is empty, 4.19 Å from the Si. Its largest moments, in μB, are 0.47 on As.", "energy_eV": {"HSE06": 8753.006}, "of_which_Kumagai_Oba_correction_eV": 0.159, "nearest_atoms": ["Si -1.08 1.02 -1.48", "As 1.10 0.81 2.62", "As 1.13 -2.91 2.62", "As -0.88 -0.77 0.05", "As -2.96 1.08 -2.98", "As 3.14 -1.06 0.22", "As -1.00 2.96 -0.03", "As 0.89 1.05 -2.91"]}, {"method": "HSE06, with r²SCAN's change to the finer mesh in its energy", "charge": -2, "stable_for_fermi_levels_eV": [0.37, 0.63], "net_spin_μB": 0, "structure": "One Si lies on a 4-fold site of In, with 4 As at 2.36 to 2.43 Å. A 4-fold site of Ga is empty, 4.17 Å from the Si.", "energy_eV": {"HSE06": 8753.372}, "of_which_Kumagai_Oba_correction_eV": 0.463, "nearest_atoms": ["Si -1.07 1.02 -1.48", "As 1.07 0.82 2.65", "As 2.97 -1.03 0.33", "As 1.07 -2.91 2.66", "As -0.89 -0.77 0.06", "As -2.96 1.08 -2.98", "As -1.00 2.96 -0.03", "As 0.91 1.05 -2.89"]}], "search": {"charges_tried": [-4, -3, -2, -1, 0, 1, 2], "r2SCAN_relaxations_in_the_small_cell": 373, "r2SCAN_relaxations_in_the_main_cell": 73, "HSE06_relaxations": 6}, "host_crystal": {"lattice": "relaxed in r²SCAN", "primitive_cell_Å": ["4.1527 0.0000 0.0000", "0.0000 4.1527 0.0000", "0.0000 0.0000 5.9236"], "atoms_Å": ["In 0.0000 0.0000 0.0000", "Ga 2.0764 2.0764 2.9618", "As 0.0000 2.0764 1.5987", "As 2.0764 0.0000 4.3249"], "static_permittivity_in_r2SCAN_xx_yy_zz": [13.7, 13.7, 13.3], "supercells": {"small": {"atoms": 64, "nearest_image_Å": 11.7}, "main": {"atoms": 216, "nearest_image_Å": 17.6, "matrix": [[3, -3, 0], [3, 3, 0], [0, 0, 3]], "k_point": [0.23, -0.23, -0.25]}, "large": {"atoms": 408, "nearest_image_Å": 24.2}}}, "notes_on_the_results": {"notes_with_values_in_HSE06_unless_they_name_another_method": ["Si_In–v_Ga(0) is at one k-point alone, with no change to the finer mesh.", "In r²SCAN, at some Fermi levels, the atoms of Si_In–v_Ga are lower as another defect of charge +2, which isn't counted. There: One As lies on a 4-fold site of Ga, with 3 As at 2.47 to 2.54 Å. One Si lies on a 4-fold site of In, with 4 As at 2.40 to 2.42 Å. A 4-fold site of As is empty, 2.50 Å from the As and 6.44 Å from the Si. Those two atoms are 4.21 Å apart. Of the host's other atoms, these have drawn together: In–In from 4.15 to 3.02 Å.", "v_Ga(-1) has another spin within 0.1 eV, so its spin is undecided.", "In r²SCAN, at some Fermi levels, the atoms of v_Ga are lower as another defect of charge +1, which isn't counted. There: One As lies on a 4-fold site of Ga, with 3 As at 2.48 to 2.51 Å. A 4-fold site of As is empty, 2.41 Å from the As. Of the host's other atoms, these have drawn together: In–In from 4.15 to 3.02 Å.", "v_Ga(+3) has a state in which atoms of the host have joined or left their sites to take the further holes, which isn't counted. It would lie under the less positive charges for a Fermi level below 0.16 eV."]}, "run_times": ["search of many r²SCAN relaxations, four at a time, in the small cell, 12 runs (63 to 64 atoms): 1,771 to 2,940 s each on 16 vCPUs (AMD EPYC).", "r²SCAN relaxation, in the main cell, 73 runs: 7 to 19 s each on one H100.", "HSE06 band edges, in the primitive cell (4 atoms): 13 s on 32 vCPUs (AMD EPYC).", "r²SCAN band edges, in the primitive cell, 2 runs (4 atoms): 5 to 14 s each on 32 vCPUs (AMD EPYC).", "HSE06 relaxation, in the main cell, 7 runs: 20 to 69 s each on one H100.", "r²SCAN relaxation, in the main cell: 984 s on 16 vCPUs (Intel Xeon).", "r²SCAN single point, in the main cell on 2×2×2 k-points, 13 runs: 12 to 23 s each on one H100.", "r²SCAN single point, in the main cell, 3 runs: 5 to 9 s each on one H100.", "r²SCAN relaxation, in the large cell, 4 runs: 15 to 38 s each on one H100."]}